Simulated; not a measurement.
{"formula": "BiZnO2I", "space_group": "P2_1/m", "property": "relaxed structure and formation energy", "method": {"name": "r²SCAN+rVV10", "program": "dft", "known_error": "On layered crystals in our tests, it missed measured formation enthalpies by 0.08 eV per atom and volumes by 1.9% on average. Its competing phases and elements may have used any of our builds. Put on one zero, their energies agreed within 0.13 meV per atom in nine of ten, but about one magnetic run in fifty ended in another state."}, "notes": ["A learned potential took the relaxation's first steps, and DFT finished it. No distortion of lower symmetry was looked for, except any that an order of spins or orbitals brings, so the crystal may be unstable against one.", "The values with spin–orbit coupling rest on a further run, with no atom moved. All the others leave it out. In our tests on four compounds of Pb, formation energies lay 0.12 eV per atom below measured enthalpies on average without the coupling, and 0.03 below with it.", "The hull is built from a list of measured and predicted phases of these elements, in the same method. Most of those were relaxed by a learned potential and then loosely by DFT, which in a few left the potential's cell as it was.", "Without spin–orbit coupling, which lowers free atoms of Tl, Pb, Bi and Po, the cohesive energy is too high.", "A label such as O1 counts that element's sites, in the structure's order.", "Our list of phases has no other structure of this formula, so none was compared.", "Without spin–orbit coupling, a wide gap in r²SCAN+rVV10 of an oxide of Bi is typically within about 10% of the measured edge of absorption.", "With spin–orbit coupling a gap in r²SCAN+rVV10 is usually too narrow, so it needn't be nearer the real one than the gap without."], "values": {"formation_energy_eV_per_atom": -1.246, "energy_above_hull_meV_per_atom": 79, "cohesive_energy_eV_per_atom": 3.52, "band_gap_eV": 2.93, "gap_is_direct": false, "least_direct_gap_eV": 2.95, "density_g_per_cm3": 6.84, "volume_Å3_per_atom": 21.03, "magnetic_order": "none", "formation_energy_with_spin_orbit_eV_per_atom": -1.157, "band_gap_with_spin_orbit_eV": 2.24, "least_direct_gap_with_spin_orbit_eV": 2.36, "dimensions_of_bonding": 2, "is_polar": false, "nearest_neighbours_Å": {"Zn–O": 1.96, "Bi–O": 2.14, "Zn–I": 2.62}, "neighbours": {"Bi": "4 O (1 at 2.14, 1 at 2.26 and 2 at 2.29 Å), 2 Zn at 3.31 Å and 3 I at 3.50 Å", "Zn": "4 O (1 at 1.96, 1 at 2.06 and 2 at 2.17 Å) and 1 I at 2.62 Å [ZnO₄I square pyramid]", "O1": "3 Zn (1 at 1.96 and 2 at 2.17 Å) and 1 Bi at 2.14 Å", "O2": "1 Zn at 2.06 Å and 3 Bi (1 at 2.26 and 2 at 2.29 Å)", "I": "1 Zn at 2.62 Å and 3 Bi at 3.50 Å"}, "shortest_distances_of_other_pairs_Å": {"Zn–Zn": 2.99, "Bi–Bi": 3.66}, "lowest_mixture_of_other_formulas": [{"formula": "BiOI", "space_group": "P4/nmm", "share_of_atoms": 0.6, "formation_energy_eV_per_atom": -1.098, "structure_is_from": "the Materials Project"}, {"formula": "ZnO", "space_group": "P6_3mc", "share_of_atoms": 0.4, "formation_energy_eV_per_atom": -1.665, "structure_is_from": "the Materials Project"}], "energy_above_that_mixture_meV_per_atom": 79}, "structure": {"cell": {"a": 7.071, "b": 4.167, "c": 7.151, "beta": 93.63}, "sites": [["Bi", "2e", 0.1778, 0.25, 0.1274], ["Zn", "2e", 0.079, 0.25, 0.6336], ["O", "2e", 0.0066, 0.25, 0.3638], ["O", "2e", 0.9553, 0.25, 0.8869], ["I", "2e", 0.4429, 0.25, 0.731]], "relaxed_in": "r²SCAN+rVV10", "before_relaxation": {"source": "a calculated one from the Alexandria database", "space_group": "P2_1/m", "cell": {"a": 7.17, "b": 4.221, "c": 7.328, "beta": 93.39}, "sites": [["Bi", "2e", 0.1765, 0.25, 0.1268], ["Zn", "2e", 0.0821, 0.25, 0.6333], ["O", "2e", 0.0093, 0.25, 0.3655], ["O", "2e", 0.9566, 0.25, 0.8861], ["I", "2e", 0.4443, 0.25, 0.736]]}}, "notes_on_the_results": {"notes": ["Through its 4 O and 3 I, Bi shares edges with 6 Bi and 3 Zn, and corners with 3 Zn. Through its 4 O and 1 I, Zn shares edges with 3 Bi and 2 Zn, and corners with 3 Bi and 2 Zn (Zn–O–Zn 148°).", "The strongest bonds, judged by their lengths, form layers, and the shortest contact between those is Bi–I at 3.50 Å. The longer bonds between the layers would make it count as three-dimensional if all were about 0.1 Å shorter, so calling it layered says little about how firmly the layers hold.", "The formation energy is relative to rhombohedral Bi, hcp Zn, O₂ molecules and solid I₂.", "No moments survive from a start with parallel spins.", "The band gap is indirect, from Γ to the zone-boundary point k = (0.5, 0, 0). The least direct gap lies at the zone-boundary point k = (0.5, 0, 0). Here k is in the reciprocal axes of the conventional cell."]}, "run_times": {"relaxation_and_ground_state": ["The learned potential PET-MAD, first guess at the structure, which DFT may not use (10 atoms): 13 s on 4 vCPUs (AMD EPYC).", "r²SCAN+rVV10 single point, 2 runs (10 atoms): 5 s (32 k-points) and 10 s (48 k-points, spin-polarised) on 4 vCPUs (Intel Xeon).", "r²SCAN+rVV10 relaxation, 2 runs (10 atoms): 17 s (48 k-points, 10 steps) and 34 s (192 k-points, 2 steps) on 16 vCPUs (Intel Xeon).", "r²SCAN+rVV10 single point with band energies (10 atoms, 48 k-points, bands at 101 k-points): 15 s on 16 vCPUs (Intel Xeon).", "r²SCAN+rVV10 single point with band energies (10 atoms, 48 k-points, bands at 36 k-points): 14 s on 4 vCPUs (Intel Xeon).", "r²SCAN+rVV10+SOC single point with band energies, 2 runs (10 atoms, 32 k-points): 8 s (bands at 13 k-points) and 8 s (with a search for the band edges over many further k-points) on 16 vCPUs (Intel Xeon).", "Together these used 25 vCPU-minutes."]}}